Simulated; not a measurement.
{"formula": "RbLu2CuSeS3", "space_group": "Cmcm", "property": "electric field gradients and quadrupole couplings", "method": {"name": "r²SCAN", "program": "dft", "known_error": "In our tests on 74 crystals, 83 quadrupole couplings of various elements lay typically 10% from the measured ones, and within 25% four times in five, though small ones can be far off."}, "notes": ["The gradients are for atoms at rest. Vzz is the tensor's principal value of largest size. A coupling is the size of eQVzz/h, for the isotope's tabulated quadrupole moment Q (Stone, IAEA, INDC(NDS)-0833, 2021). A site's number counts its element's sites in the structure's order.", "Spin–orbit coupling is left out, which can move the gradients at and beside Lu. In our tests it moved some heavy elements' by next to nothing, and Bi's in Bi₂Se₃ by over half.", "The remaining notes are on the crystal's structure and ground state.", "r²SCAN puts Cu's and Ag's filled d levels too high, so such a compound's gap is typically 0.6 to 1.1 eV too narrow, and can close."], "structure": {"cell": {"a": 3.948, "b": 13.608, "c": 13.747}, "sites": [["Rb", "4c", 0, 0.1176, 0.25], ["Lu", "8f", 0, 0.3663, 0.0586], ["Cu", "4c", 0, 0.8306, 0.25], ["Se", "4c", 0, 0.4318, 0.25], ["S", "4a", 0, 0, 0], ["S", "8f", 0, 0.2567, 0.6052]], "relaxed_in": "r²SCAN", "starting_structure": "a calculated one from the Open Quantum Materials Database"}, "values": {"sites": {"Rb": {"Vzz_1e21_V_per_m2": -2.03, "asymmetry": 0.33, "isotope": "87Rb", "quadrupole_coupling_size_MHz": 6.55, "highest_NQR_line_MHz": 3.33}, "Lu": {"Vzz_1e21_V_per_m2": 3.97, "asymmetry": 0.24, "isotope": "175Lu", "quadrupole_coupling_size_MHz": 335, "highest_NQR_line_MHz": 71.3}, "Cu": {"Vzz_1e21_V_per_m2": -2.31, "asymmetry": 0.69, "Vzz_axis": "along a", "isotope": "63Cu", "quadrupole_coupling_size_MHz": 12.3, "highest_NQR_line_MHz": 6.61}, "Se": {"Vzz_1e21_V_per_m2": 5.47, "asymmetry": 0.0}, "S1": {"Vzz_1e21_V_per_m2": -3.76, "asymmetry": 0.63, "isotope": "33S", "quadrupole_coupling_size_MHz": 6.31, "highest_NQR_line_MHz": 3.36}, "S2": {"Vzz_1e21_V_per_m2": 3.3, "asymmetry": 0.08, "isotope": "33S", "quadrupole_coupling_size_MHz": 5.54, "highest_NQR_line_MHz": 2.77}}}, "ground_state": {"method": "r²SCAN", "program": "dft", "energy_above_hull_meV_per_atom": 9, "magnetic_order": "none"}, "notes_on_the_results": {"notes": ["By Löwdin's projections, Cu's d orbitals hold 9.79 electrons, and dxy + dx²−y² − (dxz + dyz)/2 − dz² is −0.03, with z along the axis of Vzz. These counts move charge from anions to cations, so they compare only between sites with like neighbours, and to about 0.03 electron. A positive imbalance makes Vzz more positive, but uneven p orbitals, which aren't counted, often outweigh it."]}, "run_times": {"this_property": ["r²SCAN single point with electric field gradients (16 atoms, 96 k-points): 55 s on 4 vCPUs (Intel Xeon).", "r²SCAN single point (16 atoms, 96 k-points): 68 s on 4 vCPUs (Intel Xeon).", "Together these used 8.2 vCPU-minutes."]}}